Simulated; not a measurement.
{"formula": "Ca5Ge2P", "space_group": "Pbam", "property": "optical response and colour of a metal", "method": {"name": "r²SCAN", "program": "dft", "known_error": "In our tests on 21 metals, its reflectance near 633 nm missed the measured one by 4 percentage points in the median, but by 19 to 28 in copper, TiN and AuAl₂, and in an earlier test by 38 in VN."}, "notes": ["The spectrum is that of independent particles, without local fields or spin–orbit coupling. The free electrons' damping isn't calculated, but taken as 0.1 eV. The transitions between bands are smeared by 0.1 eV, and their lifetimes, which would smooth peaks and dips, are left out.", "A reflectance is a flat surface's at normal incidence, and the colour is that of its mirror reflection in daylight. They and ε are means over polarisations. The film is free-standing and has that mean ε, and the sunlight is AM1.5G. The sphere is far smaller than the wavelength, and a value for a range is a mean over photon energy. The dip is the lowest clear local minimum from 390 to 750 nm, and its place is only rough.", "The lowest plasmon is taken as the first energy at which ε₁ rises through zero with an ε₂ under 2, or under 5 if that zero is sharp. The strongest peak of energy loss can lie far higher. Over 8 eV ε₁ often grazes zero, so the plasmon can be many eV wide, and another zero could have counted. Its energy hasn't been tested against measurement."], "caution": "Some of these results are doubtful; see the notes after them.", "structure": {"cell": {"a": 8.239, "b": 13.077, "c": 4.14}, "sites": [["Ca", "2a", 0, 0, 0], ["Ca", "4g", 0.1759, 0.308, 0], ["Ca", "4h", 0.1636, 0.5998, 0.5], ["Ge", "4h", 0.0248, 0.8247, 0.5], ["P", "2c", 0, 0.5, 0]], "relaxed_in": "r²SCAN", "starting_structure": "a calculated one from the Alexandria database"}, "values": {"unscreened_plasma_energy_of_free_electrons_eV": 2.65, "least_unscreened_plasma_energy_over_polarisations_eV": 0.16, "polarisation_of_plasmon_and_onset": "along c", "lowest_plasmon_eV": 12.76, "interband_onset_eV": null, "reflectance_percent": {"450 nm": 43, "550 nm": 42, "633 nm": 40, "650 nm": 40}, "permittivity_at_633_nm": {"ε1": 12, "ε2": 13}, "dip_in_reflectance": {"wavelength_nm": 740, "reflectance_percent": 35}, "interband_ε2": {"0.5 eV": 1.6, "0.75 eV": 1.0, "1 eV": 1.2, "1.25 eV": 2.0, "1.5 eV": 4.5, "2 eV": 14, "3 eV": 8.9, "5 eV": 5.0}, "colour_CIELAB": {"L*": 71, "a*": -2, "b*": -1, "C*": 2}, "sunlight_absorbed_by_an_opaque_piece_percent": 58, "daylight_through_a_10_nm_film_percent": 32, "width_of_hyperbolic_range_eV": 0.98, "absorption_of_a_small_sphere_in_water_um2_per_um3": {"400 to 700 nm": 17, "700 to 1350 nm": 7.5}, "mean_interband_ε2_from_800_to_2500_nm": 1.9}, "ground_state": {"method": "r²SCAN", "program": "dft", "energy_above_hull_meV_per_atom": 63, "magnetic_order": "none"}, "notes_on_the_results": {"notes": ["The free electrons' plasma energy is 2.65 eV (0.2 along a, 0.2 along b and 4.6 along c). The plasmon is given for light polarised along c, where the crystal conducts best. That polarisation's ε₁ first rises through zero at 1.51 eV, but with an ε₂ of 4.0 that is too damped to count as a plasmon. With such a loss a zero counts only if its width is under a fifth of its energy, and this one's width is 0.64 eV. The lowest zero that is sharp, or has little loss, is the plasmon at 12.76 eV.", "Up to 8 eV, the mean ε₂ of the transitions between bands has a local peak of 15 at 2.5 eV. For light polarised along c, the ε₂ of the transitions between bands is already over 1 at 0.3 eV, the lowest energy that is looked at, so no onset is given. A clear window, in which it stays under 1 just above the plasmon, is looked for only where the plasmon lies under 5 eV.", "At 633 nm, by axis, ε is 16 + 18i along a, 15 + 15i along b and 4.3 + 7.1i along c. Depending on the polarisation, it reflects 47% along a, 44% along b and 30% along c, a contrast of 18 points by the unrounded values.", "Between 0.5 and 5 eV, a small sphere of it in water absorbs with its most prominent peak at 1.29 eV, where its cross-section for each volume is 13 μm² per μm³ and ε is −3.5 + 3.6i for the polarisation that absorbs most. By 5 eV that cross-section has risen further, to 77. The sphere's plasmon needs ε₁ near −3.5 and a small ε₂.", "From 0.3 eV, the lowest energy that is looked at, to 1.28 eV the crystal is hyperbolic: ε₁ is negative for one polarisation and positive for another, and in both larger in size than ε₂. The loss matters least at 0.72 eV, where ε is 13 + 0.52i along a, 12 + 0.71i along b and −33 + 7.4i along c. Its upper end is set by the negative ε₁, and just beyond it ε is −3.5 + 3.6i along c.", "Its free electrons move almost only along one direction. Such a metal often opens a gap by a Peierls distortion, which needs a larger cell or less symmetry than the relaxation allows."]}, "run_times": {"this_property": ["r²SCAN single point with independent-particle optics (16 atoms, 128 k-points, 64-point k-mesh for the optics, 256 bands, k·p interpolation between the k-points): 11 min on 4 vCPUs (Intel Xeon)."]}}